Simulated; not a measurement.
{"guest": "B", "face": "NiAl(110)", "about": "B in place of Al, from the face inwards. That bears on whether it gathers at the face of a growing film of NiAl, or is buried in it. The face was cut from the crystal with a = 2.88 Å, with Al and Ni outermost.", "method": "Plane-wave PAW DFT in VASP 6.6.1, with its usual datasets at 450 eV. rev-vdW-DF2 made the structures, from the proposals of the learned potential PET-MAD. RPBE, BEEF-vdW and r²SCAN+rVV10 are single points on those, with all lengths scaled to each one's own lattice. The face is an ideal one, in a small cell with no other defect, and energies are electronic unless they say otherwise. The slab is Al36Ni36, 10.3 Å thick with its lowest 24 atoms held, in a cell of 0.70 nm² by 23.7 Å. Its k-mesh is 3×3 for structures and 4×4 shifted for energies, which are extrapolated from a Gaussian smearing of 0.2 eV, and have a dipole correction. The slab's runs have no spin, and each state was tested for a magnet from one start in rev-vdW-DF2. Against rev-vdW-DF2's, lengths are +1.3% in RPBE, +0.7% in BEEF-vdW, -0.7% in r²SCAN+rVV10. The guest is counted from BH3 less 3/2 H2, in the gas, and the atom that it replaces from solid Al, which needn't be in equilibrium with this compound.", "search": "One Al atom was replaced in each of 3 of its planes. At each site, PET-MAD relaxed 32 starts up to 1.5 Å off the site, and DFT the lowest one or two that stayed within 2.4 Å of it and left the other atoms on theirs. Any structure in which whole planes of the film had slid was set aside, even if lower, since these values are for the unfaulted film. The guest may be lower between the atoms, on top of the face, or where a neighbour has filled the site, none of which is sought here, and nor is any barrier.", "known_errors": ["Our check against measurements, mostly quoted ones, had only lone atoms in pure metals, with no halogen and only two on a lattice site. It added the interstitials' zero-point energies. For the deepest H's energy against the enthalpy of solution in the bulk, in 14 cases (H), rev-vdW-DF2 was off by a mean 0.11 eV (24% of their mean size), and by 21% in the changes between them, which met our mark. The first figure is 42% in RPBE, 52% in BEEF-vdW and 23% in r²SCAN+rVV10. For the face's state against the deepest, beside the enthalpy of segregation, in 15 cases (C, S, Si and H), rev-vdW-DF2 was off by a mean 0.29 eV (23% of their mean size), and by 56% in the changes between them, which missed our mark. The first figure is 25% in RPBE, 25% in BEEF-vdW and 30% in r²SCAN+rVV10. Those on a lattice site were off by 0.70 eV (50%) and 0.75 eV (79%), against measurements that we had marked beforehand as weak.", "In random samples, the differences between a case's states and tops moved by a mean 0.01 eV (1% of their mean size) and at most 0.10 eV, in 174 cases, with two more k-points each way in rev-vdW-DF2. Lone atoms' formation energies then moved by a mean 0.01 eV (1% of their mean size) and at most 0.14 eV, in 171 cases. The Bader charges' grid wasn't tested.", "Our DFT code, a second code with its own datasets, differed on the energies between states and tops by a mean 0.02 eV (1% of their mean size) and at most 0.14 eV, in 122 cases, and in r²SCAN+rVV10 by a mean 0.02 eV (1% of their mean size) and at most 0.15 eV, in 122 cases. It didn't repeat the formation energies.", "On lattice sites, a larger slab moved those differences in rev-vdW-DF2 by a mean 0.11 eV (13% of their mean size) and at most 0.53 eV, in 18 cases, and the formation energies by a mean 0.09 eV (5% of their mean size) and at most 0.59 eV, in 20 cases.", "Between the atoms, a larger slab moved those differences in rev-vdW-DF2 by a mean 0.08 eV (4% of their mean size) and at most 0.37 eV, in 9 cases, and the formation energies by a mean 0.05 eV (4% of their mean size) and at most 0.20 eV, in 9 cases.", "With three times the starts, on the same potential, 1 of 119 states and 1 of 15 tops were new or over 0.05 eV lower."], "sites": [{"site_under_the_outermost_atoms_Å": 0.0, "the_guest_lies": "in the site", "formation_energy_eV": {"rev-vdW-DF2": 1.08, "RPBE": 1.27, "BEEF-vdW": 1.27, "r²SCAN+rVV10": 1.21, "range": "0.19 eV, 16% of their mean size", "signs": "agree"}, "energy_over_that_at_4.2_Å_eV": {"rev-vdW-DF2": 0.05, "RPBE": -0.04, "BEEF-vdW": -0.05, "r²SCAN+rVV10": -0.04, "range": "0.10 eV, of values near zero", "signs": "differ"}, "in_rev-vdW-DF2": {"move_off_the_site_Å": 0.49, "height_over_the_clean_face's_outermost_atoms_Å": -0.49, "nearest_neighbours_Å": {"Ni": [2.13, 2.13, 2.18, 2.18, 2.3, 2.32]}, "bader_charge_e": -0.26, "largest_move_of_a_film_atom_Å": 0.34, "it_and_its_neighbours_Å": "B 0.00 0.00 -0.49; Ni 0.47 -1.31 -2.10; Ni -0.47 1.31 -2.10; Ni 1.25 1.76 -0.18; Ni -1.24 -1.76 -0.19; Ni -2.20 0.63 -0.21; Ni 2.22 -0.63 -0.21"}}, {"site_under_the_outermost_atoms_Å": 2.1, "the_guest_lies": "in the site", "formation_energy_eV": {"rev-vdW-DF2": 0.74, "RPBE": 1.07, "BEEF-vdW": 1.07, "r²SCAN+rVV10": 0.9, "range": "0.33 eV, 35% of their mean size", "signs": "agree"}, "energy_over_that_at_4.2_Å_eV": {"rev-vdW-DF2": -0.29, "RPBE": -0.24, "BEEF-vdW": -0.24, "r²SCAN+rVV10": -0.35, "range": "0.11 eV, 39% of their mean size", "signs": "agree"}, "in_rev-vdW-DF2": {"move_off_the_site_Å": 0.06, "height_over_the_clean_face's_outermost_atoms_Å": -2.19, "nearest_neighbours_Å": {"Ni": [2.13, 2.13, 2.2, 2.21, 2.35, 2.35, 2.35, 2.36]}, "bader_charge_e": -0.15, "largest_move_of_a_film_atom_Å": 0.33, "it_and_its_neighbours_Å": "B 0.00 0.00 -2.19; Ni -0.41 1.18 -0.47; Ni 0.42 -1.17 -0.46; Ni 0.43 -1.21 -3.97; Ni -0.43 1.22 -3.97; Ni -1.38 -1.90 -2.18; Ni -2.27 0.60 -2.17; Ni 2.27 -0.59 -2.17; Ni 1.39 1.91 -2.18"}}, {"site_under_the_outermost_atoms_Å": 4.2, "the_guest_lies": "in the site", "formation_energy_eV": {"rev-vdW-DF2": 1.03, "RPBE": 1.31, "BEEF-vdW": 1.31, "r²SCAN+rVV10": 1.25, "range": "0.28 eV, 23% of their mean size", "signs": "agree"}, "in_rev-vdW-DF2": {"move_off_the_site_Å": 0.04, "height_over_the_clean_face's_outermost_atoms_Å": -4.21, "nearest_neighbours_Å": {"Ni": [2.23, 2.23, 2.26, 2.26, 2.3, 2.31, 2.32, 2.32]}, "bader_charge_e": -0.2, "largest_move_of_a_film_atom_Å": 0.29, "it_and_its_neighbours_Å": "B 0.00 0.00 -4.21; Ni 0.44 -1.21 -2.39; Ni -0.43 1.21 -2.39; Ni 0.44 -1.23 -6.05; Ni -0.43 1.23 -6.05; Ni -1.34 -1.87 -4.20; Ni 1.35 1.87 -4.20; Ni -2.24 0.61 -4.19; Ni 2.24 -0.61 -4.19"}}], "run_times": ["rev-vdW-DF2 single points on a crystal at several volumes in VASP, 2 runs (1 to 2 atoms): 364 to 381 s each on 16 vCPUs (AMD EPYC).", "RPBE single points on a crystal at several volumes in VASP, 2 runs (1 to 2 atoms): 19 to 28 s each on 16 vCPUs (AMD EPYC).", "BEEF-vdW single points on a crystal at several volumes in VASP, 2 runs (1 to 2 atoms): 347 to 385 s each on 16 vCPUs (AMD EPYC).", "r²SCAN+rVV10 single points on a crystal at several volumes in VASP, 2 runs (1 to 2 atoms): 86 to 100 s each on 16 vCPUs (AMD EPYC).", "a search with the learned potential PET-MAD, 4 runs (72 atoms): 53 to 104 s each on 16 vCPUs (AMD EPYC).", "rev-vdW-DF2 relaxation of a slab in VASP, with the learned potential PET-MAD choosing the steps, 7 runs (72 atoms): 601 to 1,438 s each on 16 vCPUs (AMD EPYC, Intel Xeon).", "rev-vdW-DF2 single point on a slab in VASP, with Bader's charges by critic2, 5 runs (72 atoms): 399 to 997 s each on 16 vCPUs (AMD EPYC, Intel Xeon).", "RPBE, BEEF-vdW and r²SCAN+rVV10 single points on a slab in VASP, 4 runs (72 atoms): 2,386 to 3,714 s each on 16 vCPUs (AMD EPYC).", "rev-vdW-DF2 test for spin in VASP, 4 runs (72 atoms): 1,254 to 1,805 s each on 16 vCPUs (AMD EPYC).", "rev-vdW-DF2 relaxation of a molecule, and its single points in four functionals, in VASP, 2 runs (2 to 4 atoms): 132 to 462 s each on 16 vCPUs (AMD EPYC)."]}